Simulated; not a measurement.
{"formula": "Ga7AlAs8", "space_group": "F-43m", "property": "a dopant's or impurity's charge states, levels and formation energy", "of": {"defect": "interstitial O"}, "series": ["Guests between the atoms in Ga7AlAs8 (F-43m)", "O between the atoms in different crystals"], "results": {"r²SCAN": {"method": {"name": "r²SCAN supercell at one k-point, searched from several starting structures in PBEsol, corrected for its size, and set against HSE06's band edges, with the energies of the states that are stable or nearly so from a larger supercell of 128 atoms at four k-points", "program": "VASP 6.6.1 for the supercells and the alignment of the band edges, and our DFT code for the host's permittivities, gap in HSE06 and competing phases, with our own scripts for the search, the relaxations and the size correction", "known_error": "As it's run here, against 10 measured levels of interstitials (all in Si or Ge), this method was 0.08 eV off on average, or 7% of the gap (18% at worst), where guessing mid-gap is 27% off. Any that it didn't find in the gap (2) count as at its edge. That passed our mark. The tests of the method as it's run here weren't blind: the calculation, and our rules for which values count, were refined after results on those cases had been seen, though nothing was fitted to them. Formation energies were checked only for 8 interstitial 3d metals in Si, and were 0.43 eV (16%) from measured ones on average, and mostly too low.", "formation_energies": "They are VASP's, all raised by 0.09 eV, which is our DFT code's difference from it on single points at a charge of 0, each with its own elements. That is because VASP's PAW files here are lighter."}, "values": {"host_band_gap_in_HSE06_eV": 1.48, "stable_charges": [0, -2], "further_charges_may_be_stable": true, "transition_levels": [{"charges": "0/-2", "above_valence_band_eV": 1.27, "below_conduction_band_eV": 0.21}], "formation_energy_with_fermi_level_at_valence_band_top_eV": {"0": 3.11, "-2": 5.66}, "formation_energy_with_fermi_level_in_mid_gap_eV": 3.11, "growth_for_these_energies": {"favours_the_defect": "most", "chemical_potentials_from_elements_at_0_K_eV": {"O": -4.68}, "in_equilibrium_with": ["elemental As", "solid AlAs from the Materials Project", "solid Al₂O₃ from the Materials Project"]}}, "bader_charges": {"method": "Bader's partition of r²SCAN's density in our DFT code, on VASP's structures and spins, in units of e. They are usually much smaller than formal charges.", "by_the_cell's_charge": {"0": {"guest": -1.45, "nearest_neighbours": [{"element": "Al", "count": 1, "mean_charge": 2.27, "in_the_perfect_crystal": 2.1}, {"element": "As", "count": 1, "mean_charge": 0.12, "in_the_perfect_crystal": -1.11}]}, "−2": {"guest": -1.48, "nearest_neighbours": [{"element": "Ga", "count": 3, "mean_charge": 0.96, "in_the_perfect_crystal": 0.77}, {"element": "Al", "count": 1, "mean_charge": 2.22, "in_the_perfect_crystal": 2.1}]}}}, "second_code": {"method": "Our DFT code repeated the stable states in r²SCAN as single points on VASP's structures and spins, with its own PAW files and its own energies of the elements. It then searched each for a lower electronic state, with the spin free and the atoms held. The structures, the band edges, any change in a larger supercell and any hydrogen-like estimate are taken from the first calculation, so those aren't checked.", "levels_above_valence_band": {"(0/−2)": {"VASP_eV": 1.27, "dft_eV": 1.27, "difference_as_percent_of_the_gap": -0.1}}, "formation_energy_from_the_elements_in_mid_gap": {"VASP_eV": -1.65, "dft_eV": -1.57, "difference_as_percent": 5.1}, "search_by_charge": {"0": "It found no state more than 0.05 eV lower.", "−2": "It found no state more than 0.05 eV lower."}}}, "HSE06": {"method": {"name": "HSE06 supercell at one k-point, with the atoms relaxed from where r²SCAN left them after a search in PBEsol, and corrected for its size, with r²SCAN's changes of energy in a larger supercell of 128 atoms at four k-points", "program": "Our DFT code, after the semilocal runs in VASP 6.6.1, with our own scripts for the search, the relaxations and the size correction", "known_error": "As it's run here, against 9 measured levels of interstitials (all in Si or Ge), this method was 0.13 eV off on average, or 12% of the gap (28% at worst), where guessing mid-gap is 26% off. Any that it didn't find in the gap (2) count as at its edge. That missed our pass mark, since it lacked over a fifth of the levels. It gave no value for 1 more. The tests of the method as it's run here weren't blind: the calculation, and our rules for which values count, were refined after results on those cases had been seen, though nothing was fitted to them."}, "values": {"host_band_gap_eV": 1.48, "stable_charges": [0, -2], "further_charges_may_be_stable": true, "transition_levels": [{"charges": "0/-2", "above_valence_band_eV": 1.37, "below_conduction_band_eV": 0.11}]}}, "DD-RSH-CAM": {"method": {"name": "DD-RSH-CAM supercell at one k-point, with the atoms relaxed from where r²SCAN left them after a search in PBEsol, and corrected for its size, with r²SCAN's changes of energy in a larger supercell of 128 atoms at four k-points", "program": "Our DFT code, after the semilocal runs in VASP 6.6.1, with our own scripts for the search, the relaxations and the size correction", "known_error": "As it's run here, against 9 measured levels of interstitials (all in Si or Ge), this method was 0.23 eV off on average, or 20% of the gap (54% at worst), and mostly too high, where guessing mid-gap is 26% off. Any that it didn't find in the gap (2) count as at its edge. That missed our pass mark, since it lacked over a fifth of the levels. It gave no value for 1 more. The tests of the method as it's run here weren't blind: the calculation, and our rules for which values count, were refined after results on those cases had been seen, though nothing was fitted to them."}, "values": {"host_band_gap_eV": 1.71, "stable_charges": [0, -2], "further_charges_may_be_stable": true, "transition_levels": [{"charges": "0/-2", "above_valence_band_eV": 1.38, "below_conduction_band_eV": 0.32}]}}}, "agreement": "The functionals r²SCAN, HSE06 and DD-RSH-CAM agree that this defect can turn negative (an acceptor level), and that it is stable at a charge of 0 and −2. A level counts here however deep it is, and needn't dope the crystal. Further charges may be stable in each. The one level that can be compared is (0/−2): r²SCAN, HSE06 and DD-RSH-CAM put it 86%, 93% and 81% of the way up their gaps, and differ by 12% of the gap. These results aren't independent: the hybrids start from r²SCAN's structures and spins, or from each other's, and try no other charge, and r²SCAN takes HSE06's band edges.", "formation_energy_from_the_elements_in_mid_gap": {"about": "The guest comes from its element at 0 K, and any atom that it replaces returns to its own, so no compound limits their chemical potentials. The Fermi level is in the middle of HSE06's gap, and each method has its own lowest charge there. The elements have r²SCAN's structures and magnetic orders in each method, but for weak moments and moves worth under 0.05 eV, and any change that r²SCAN found in a larger supercell is added in each. Unless it's noted otherwise, the r²SCAN and rev-vdW-DF2 values are VASP's, shifted by our DFT code's difference from it on single points in r²SCAN. The HSE06 value comes from the same code and supercells as its levels, with no dispersion forces. The rev-vdW-DF2 value comes from single points in VASP on r²SCAN's structures and spins, at each charge within 0.5 eV of the lowest in r²SCAN. HSE06's and rev-vdW-DF2's formation energies haven't been checked against measurements.", "r²SCAN": {"program": "VASP, shifted towards our DFT code", "charge": 0, "energy_eV": -1.57}, "HSE06": {"program": "our DFT code", "charge": 0, "energy_eV": -1.38, "by_charge_with_fermi_level_at_valence_band_top_eV": {"0": -1.38, "−2": 1.37}}, "rev-vdW-DF2": {"program": "VASP, shifted towards our DFT code", "charge": 0, "energy_eV": -1.57}, "agreement": {"on_the_sign": "they agree", "spread_eV": 0.19, "spread_as_percent_of_the_mean_size": 13}}, "explaining_quantities": {"about": "These are for the first supercell, and the charges that came out stable, except those whose energy is only an estimate. Each functional relaxes from the last one's structure, and stops once it's predicted to gain under 8 meV more (16 in r²SCAN, after its first step), so distances may be a few hundredths of an Å off its own minimum, or still the last one's. One k-point can split bonds that should be equal, by as much as 6% for a soft centre in a narrow gap, and so a splitting of that size doesn't show a real distortion. A guest's move off its site may be false too. Orbitals are Kohn–Sham ones at the supercell's one k-point, which misses the band edges, and count from that functional's own valence-band top with no correction for the cell's charge, so they aren't transition levels. The nearest atoms needn't all be bonded.", "host_band_edges_on_r²SCAN's_structure_with_the_mean_potentials_aligned": {"r²SCAN": {"valence_band_top_eV": 0.0, "conduction_band_bottom_eV": 1.06}, "HSE06": {"valence_band_top_eV": -0.17, "conduction_band_bottom_eV": 1.31}}, "host_static_permittivity_in_r²SCAN_principal_values": [13.1, 13.1, 13.1], "r²SCAN": {"moments_and_shares": "within VASP's atomic spheres", "by_charge": {"0": {"nearest_atoms_Å": {"Al": [1.7], "As": [1.76, 2.94], "Ga": [3.0]}, "largest_move_of_a_host_atom_Å": 0.52, "the_cell's_moment_μB": 0, "highest_filled_orbital": {"eV": -0.24, "percent_on_the_guest": 0}, "lowest_empty_orbital": {"eV": 1.57, "percent_on_the_guest": 0}}, "-2": {"nearest_atoms_Å": {"Al": [1.84], "Ga": [2.11, 2.15, 2.17]}, "largest_move_of_a_host_atom_Å": 0.52, "the_cell's_moment_μB": 0, "highest_filled_orbital": {"eV": -0.08, "percent_on_the_guest": 0}, "lowest_empty_orbital": {"eV": 1.62, "percent_on_the_guest": 1}}}}, "HSE06": {"moments_and_shares": "Hirshfeld's and Voronoi's, in our DFT code", "by_charge": {"0": {"nearest_atoms_Å": {"Al": [1.7], "As": [1.76, 2.94], "Ga": [3.0]}, "largest_move_of_a_host_atom_Å": 0.51, "the_cell's_moment_μB": 0, "highest_filled_orbital": {"eV": -0.27, "percent_on_the_guest": 0}, "lowest_empty_orbital": {"eV": 1.98, "percent_on_the_guest": 0}}, "-2": {"nearest_atoms_Å": {"Al": [1.84], "Ga": [2.11, 2.15, 2.17]}, "largest_move_of_a_host_atom_Å": 0.53, "the_cell's_moment_μB": 0, "highest_filled_orbital": {"eV": -0.11, "percent_on_the_guest": 0}, "lowest_empty_orbital": {"eV": 2.04, "percent_on_the_guest": 1}}}}, "DD-RSH-CAM": {"moments_and_shares": "Hirshfeld's and Voronoi's, in our DFT code", "by_charge": {"0": {"nearest_atoms_Å": {"Al": [1.69], "As": [1.74, 2.94], "Ga": [3.0]}, "largest_move_of_a_host_atom_Å": 0.51, "the_cell's_moment_μB": 0, "highest_filled_orbital": {"eV": -0.26, "percent_on_the_guest": 0}, "lowest_empty_orbital": {"eV": 2.1, "percent_on_the_guest": 0}}, "-2": {"nearest_atoms_Å": {"Al": [1.82], "Ga": [2.09, 2.13, 2.15]}, "largest_move_of_a_host_atom_Å": 0.55, "the_cell's_moment_μB": 0, "highest_filled_orbital": {"eV": -0.1, "percent_on_the_guest": 0}, "lowest_empty_orbital": {"eV": 2.15, "percent_on_the_guest": 0}}}}}, "structure": {"host": {"relaxed_in": "r²SCAN", "relaxed_by": "our DFT code", "cell": {"a": 11.34}, "sites": [["Ga", "4a", 0, 0, 0], ["Ga", "24g", 0.0002, 0.25, 0.25], ["Al", "4b", 0.5, 0.5, 0.5], ["As", "16e", 0.3751, 0.3751, 0.3751], ["As", "16e", 0.875, 0.875, 0.875]], "starting_structure": "an ordered model of a disordered alloy, made by putting other elements into a structure from the Materials Project or the Crystallography Open Database and relaxing it with the learned potential PET-OMat"}, "defect_in_r²SCAN": {"supercell_vectors_Å": [[0.0, 11.34, 0.0], [-11.34, 0.0, 0.0], [0.0, 0.0, 11.34]], "the_16_nearest_atoms_from_the_guest_by_charge_Å": {"0": [["Al", 0.82, 1.35, 0.64], ["As", -1.11, -0.53, -1.27], ["As", 2.18, -0.16, 1.97], ["Ga", -2.39, -1.77, 0.4], ["Ga", 0.58, -1.73, -2.56], ["As", -0.79, 2.69, 1.86], ["As", 2.04, 2.66, -0.99], ["Ga", -2.26, 1.25, -2.46], ["As", -0.81, -3.01, 1.81], ["Ga", 0.63, -1.59, 3.23], ["As", 2.01, -2.99, -1.0], ["Ga", 3.45, -1.58, 0.43], ["As", -3.63, -0.2, 1.82], ["Ga", -2.2, 1.22, 3.24], ["As", 2.02, -0.2, -3.83], ["Ga", 3.44, 1.22, -2.41]], "-2": [["Al", -1.06, -1.07, -1.06], ["Ga", 1.24, 1.24, -1.17], ["Ga", -1.19, 1.26, 1.27], ["Ga", 1.27, -1.21, 1.27], ["As", -2.94, 0.05, 0.06], ["As", 0.04, 0.04, -2.94], ["As", 0.05, -2.95, 0.06], ["As", 0.05, 0.04, 2.99], ["As", 2.99, 0.04, 0.06], ["As", 0.05, 2.99, 0.06], ["As", -2.66, -2.66, -2.66], ["Ga", -1.37, 1.49, -4.25], ["Ga", 1.49, -1.37, -4.25], ["Ga", -4.26, 1.49, -1.36], ["Ga", -4.25, -1.37, 1.5], ["Ga", 1.49, -4.26, -1.36]]}}}, "notes": {"on all the methods": ["Charges from 0 to −2 were calculated, in a supercell of 64 atoms whose images lie 11.3 Å apart. There, at one mean-value k-point, away from Γ, VASP relaxed 78 defect structures with PBEsol, and then, with r²SCAN, the best at each charge that the defect held. A relaxation stops, often at its first step in the second functional, once it is predicted to gain under 4 meV more in the first or 8 meV in the second (16 after its first step), and that gain is counted. One that runs out of steps may have up to 50 meV left. The size correction (after Kumagai and Oba) uses a static permittivity of 13.1. Of the structures in PBEsol, 48 began from random places, at charges of 0 and −2, and 13 of these came to no usable end. An earlier best structure at each such charge was also relaxed further in PBEsol, towards a tolerance of 0.2 meV. Where PBEsol left other forms near the best there, the lowest few were relaxed in r²SCAN too. Last, two in PBEsol began from the best structure of a nearby charge. That stage, with its finds carried to nearby charges, lowered the first supercell's own state by 0.64 eV at 0. Since the first supercell's size can decide between close structures, two more of them, at a charge of −2, were relaxed in r²SCAN in a larger one too. No clearly lower state came of that.", "Only its likeliest places and some random ones were calculated, so a lower one may have been missed.", "A guest that takes a host atom's site, and leaves that atom between the others, can count as this defect too, but the search often misses such forms. The values aren't compared with those of the two as separate defects, which may cost less.", "Only the nearest neighbours are listed, so longer bonds may be left out.", "Every value leaves out spin–orbit coupling, which in r²SCAN narrows the host's gap by 0.10 eV (10%).", "The host was relaxed with its symmetry kept. On a coarser k-mesh that both codes took, VASP's gap with the supercell's PAW files differs from our DFT code's in HSE06 by −0.015 eV (−1.0%), and in DD-RSH-CAM by −0.066 eV (−3.8%). The conduction-band bottom is set by our DFT code's gap, so depths below it from VASP's cells would change by as much against VASP's own.", "DD-RSH-CAM's share of exact exchange comes from the electronic permittivity in r²SCAN, and wasn't made self-consistent. Fitted to the screening in the random-phase approximation on r²SCAN's bands, its inverse range is 1.20 Å⁻¹.", "The search can still miss a lower structure. In 91 settled defects of a random sample, twelve further random starting structures at each charge that they held lowered the least energy at some Fermi level by over 0.1 eV in 11, in r²SCAN's first supercell. The median of those falls was 0.4 eV (17% of the gap), and the largest 1.9 eV. Counting unstable charges too, 27 of 424 states fell by over 0.1 eV. This record's search had one more round than was tested there, and how often that still misses a structure wasn't measured.", "To scale any error here, 0.1 eV is 6.7% of this crystal's gap in HSE06. The tests and other runs of ours that the methods' notes cite mostly used earlier builds of the programs."], "on r²SCAN": ["Aligned by the mean electrostatic potential, HSE06's valence-band top lies 0.17 eV below r²SCAN's, and its conduction-band bottom 0.25 eV above r²SCAN's, whose gap is 1.06 eV with the supercell's settings. Unless it is said below, a deep level stays put while those edges move, so its depth changes by that edge's shift.", "With r²SCAN, VASP also relaxed the states that are stable or nearly so in a larger supercell, of 128 atoms whose images lie 16.0 Å apart, and corrected them likewise. That changed their energies by +0.12 eV at 0 and +0.05 eV at −2. In that cell they and the perfect crystal were last relaxed with four k-points in place of one, which by itself changed their energies by up to 0.10 eV. The results include those changes, while the structures are the first cell's. Any other charge takes the change of the nearest one that was repeated. Counting from the valence-band top, the first cell alone gave (0/−2) at 1.31 eV. A still larger cell might move the formation energy by up to as much again, either way.", "The level (0/−2) takes more than one electron at once, and there the charge −1 lies at most 0.21 eV higher (which is what a free electron adds to the charge of 0), so the size of any negative U isn't known.", "At a charge of −2, it has 1 Al at 1.84 Å and 3 Ga at 2.11 to 2.17 Å. At a charge of 0, it has 1 Al at 1.70 Å and 1 As at 1.76 Å.", "These energies put the crystal 2 meV per atom above its competing phases of other formulas, which is within the functional's error, so it is taken as level with them, which narrows the chemical potentials' range or fixes them. From its element at 0 K, whatever else that would form, it costs 4.68 eV less.", "No run was made at a positive charge, since the search stops where PBEsol shows no level of the defect's own for more holes, so such a state isn't ruled out. That near the conduction-band bottom, and at so high a charge, (0/−2) may not lie in the gap at all, given the error of the correction for the cell's size.", "O₂ is taken as no richer than at 1000 K and 1 bar, and all else is at 0 K.", "The level (0/−2) lies inside r²SCAN's own conduction band, and would leave the gap if it moved with that edge to HSE06's.", "The chemical potentials rest on energies at 0 K in r²SCAN, by our DFT code, of the elements, the host and any competing phases, each relaxed within its symmetry and searched for lower magnetic states in small cells. Those phases were picked from lists of known and predicted crystals by earlier calculations and learned potentials' estimates, so one may have been missed. Unmeasured cells that seem to be only the host with a little of the guest weren't counted."], "on HSE06": ["Our DFT code then relaxed the perfect cell and two of the defect's structures in HSE06, on the same lattice. The perfect cell's atoms hardly moved. The valence-band top and the gap of 1.48 eV are HSE06's by our DFT code for the crystal's own cell, whose atoms were relaxed likewise, but on a k-mesh and with its symmetry kept. That hardly changed the gap.", "At each structure's end our DFT code searched for a lower electronic state, with the net spin free. The atoms were held in that search, so it can miss a state that is lower only once they have moved. For the states that count it found none more than 0.03 eV lower.", "With r²SCAN, VASP also relaxed the states that are stable or nearly so in a larger supercell, of 128 atoms whose images lie 16.0 Å apart, and corrected them likewise. That changed their energies by +0.12 eV at 0 and +0.05 eV at −2. In that cell they and the perfect crystal were last relaxed with four k-points in place of one, which by itself changed their energies by up to 0.10 eV. HSE06 wasn't run in that cell, and its energies at those charges are given the same changes. Any other charge takes the change of the nearest one that was repeated.", "As the Fermi level rises through the gap, the defect's charge goes from 0 to −2. (0/−2) lies 1.37 eV above the valence-band top and 0.11 eV below the conduction-band bottom. It takes more than one electron at once, and there the charge −1 lies at most 0.11 eV higher (which is what a free electron adds to the charge of 0), so the size of any negative U isn't known. No positive state was found to be stable in the gap.", "Counting from the valence-band top, the study from r²SCAN's energies, in the same gap, has (0/−2) at 1.27 eV.", "At a charge of −2, it has 1 Al at 1.84 Å and 3 Ga at 2.11 to 2.17 Å. At a charge of 0, it has 1 Al at 1.70 Å and 1 As at 1.76 Å.", "The defect's own relaxation in HSE06 gained 0.01 eV at 0 and 0.01 eV at −2.", "No run was made at a positive charge, since the search stops where PBEsol shows no level of the defect's own for more holes, so such a state isn't ruled out. That near the conduction-band bottom, and at so high a charge, (0/−2) may not lie in the gap at all, given the error of the correction for the cell's size."], "on DD-RSH-CAM": ["Our DFT code then relaxed the perfect cell and two of the defect's structures in DD-RSH-CAM, on the same lattice. The perfect cell's atoms moved by up to 0.01 Å, which gained 0.00 eV, and the defect's structures were given the same moves beforehand. The valence-band top and the gap of 1.71 eV are DD-RSH-CAM's by our DFT code for the crystal's own cell, whose atoms were relaxed likewise, but on a k-mesh and with its symmetry kept. That hardly changed the gap. DD-RSH-CAM's share of exact exchange falls from 100% at short range to 9% at long range, which is the inverse of the crystal's electronic permittivity, and is half way between at 0.4 Å.", "At each structure's end our DFT code searched for a lower electronic state, with the net spin free. The atoms were held in that search, so it can miss a state that is lower only once they have moved. For the states that count it found none more than 0.03 eV lower.", "With r²SCAN, VASP also relaxed the states that are stable or nearly so in a larger supercell, of 128 atoms whose images lie 16.0 Å apart, and corrected them likewise. That changed their energies by +0.12 eV at 0 and +0.05 eV at −2. In that cell they and the perfect crystal were last relaxed with four k-points in place of one, which by itself changed their energies by up to 0.10 eV. DD-RSH-CAM wasn't run in that cell, and its energies at those charges are given the same changes. Any other charge takes the change of the nearest one that was repeated.", "As the Fermi level rises through the gap, the defect's charge goes from 0 to −2. (0/−2) lies 1.38 eV above the valence-band top and 0.32 eV below the conduction-band bottom. It takes more than one electron at once, and there the charge −1 lies at most 0.32 eV higher (which is what a free electron adds to the charge of 0), so the size of any negative U isn't known. No positive state was found to be stable in the gap.", "Counting from the valence-band top, the study from r²SCAN's energies, in HSE06's gap of 1.5 eV, has (0/−2) at 1.27 eV. That puts (0/−2) 0.21 eV below HSE06's conduction-band bottom.", "At a charge of −2, it has 1 Al at 1.82 Å and 3 Ga at 2.09 to 2.15 Å. At a charge of 0, it has 1 Al at 1.69 Å and 1 As at 1.74 Å.", "The defect's own relaxation in DD-RSH-CAM gained 0.03 eV at 0 and 0.03 eV at −2.", "No run was made at a positive charge, since the search stops where PBEsol shows no level of the defect's own for more holes, so such a state isn't ruled out."]}, "run_times": ["HSE06 single point, with a search for lower states, in our DFT code (64 atoms): 733 s on 8 vCPUs (Intel Xeon).", "HSE06 relaxation, with a search for lower states, in our DFT code, 3 runs (64 to 65 atoms): 600 to 1,156 s each on 8 vCPUs (AMD EPYC, Intel Xeon).", "HSE06 band edges of the host in our DFT code, 2 runs (16 atoms): 36 to 78 s each on 16 vCPUs (AMD EPYC, Intel Xeon).", "HSE06 relaxation of the host's own cell in our DFT code (16 atoms): 37 s on 16 vCPUs (Intel Xeon).", "DD-RSH-CAM single point, with a search for lower states, in our DFT code (64 atoms): 1,677 s on 8 vCPUs (Intel Xeon).", "DD-RSH-CAM relaxation, with a search for lower states, in our DFT code, 3 runs (64 to 65 atoms): 856 to 1,538 s each on 8 vCPUs (AMD EPYC, Intel Xeon).", "DD-RSH-CAM band edges of the host in our DFT code, 2 runs (16 atoms): 55 to 61 s each on 16 vCPUs (AMD EPYC).", "DD-RSH-CAM relaxation of the host's own cell in our DFT code (16 atoms): 61 s on 8 vCPUs (AMD EPYC).", "HSE06 single point of a reference in our DFT code (2 atoms): 10 s on 8 vCPUs (AMD EPYC).", "r²SCAN single point, with a search for lower states, in our DFT code, 3 runs (64 to 65 atoms): 170 to 171 s each on 8 vCPUs (Intel Xeon).", "r²SCAN single point of a reference in our DFT code (2 atoms): 9 s on 8 vCPUs (AMD EPYC)."]}